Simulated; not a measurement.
{"formula": "Sc3Ru2RhAl3", "space_group": "P-62m", "property": "optical response and colour of a metal", "method": {"name": "r²SCAN", "program": "dft", "known_error": "In our tests on 21 metals, its reflectance near 633 nm missed the measured one by 4 percentage points in the median, but by 19 to 28 in copper, TiN and AuAl₂, and in an earlier test by 38 in VN."}, "notes": ["The spectrum is that of independent particles, without local fields or spin–orbit coupling. The free electrons' damping isn't calculated, but taken as 0.1 eV. The transitions between bands are smeared by 0.1 eV, and their lifetimes, which would smooth peaks and dips, are left out.", "A reflectance is a flat surface's at normal incidence, and the colour is that of its mirror reflection in daylight. They and ε are means over polarisations. The film is free-standing and has that mean ε, and the sunlight is AM1.5G. The sphere is far smaller than the wavelength, and a value for a range is a mean over photon energy.", "The lowest plasmon is taken as the first energy at which ε₁ rises through zero with an ε₂ under 2, or under 5 if that zero is sharp. The strongest peak of energy loss can lie far higher. Over 8 eV ε₁ often grazes zero, so the plasmon can be many eV wide, and another zero could have counted. Its energy hasn't been tested against measurement."], "structure": {"cell": {"a": 6.677, "c": 3.93}, "sites": [["Sc", "3f", 0.4157, 0, 0], ["Ru", "2d", "1/3", "2/3", 0.5], ["Rh", "1a", 0, 0, 0], ["Al", "3g", 0.7558, 0, 0.5]], "relaxed_in": "r²SCAN", "starting_structure": "a calculated one from the Alexandria database"}, "values": {"unscreened_plasma_energy_of_free_electrons_eV": 3.21, "least_unscreened_plasma_energy_over_polarisations_eV": 2.97, "polarisation_of_plasmon_and_onset": "along c", "lowest_plasmon_eV": 14.86, "interband_onset_eV": null, "reflectance_percent": {"450 nm": 60, "550 nm": 63, "633 nm": 62, "650 nm": 61}, "permittivity_at_633_nm": {"ε1": -2.6, "ε2": 31}, "interband_ε2": {"0.5 eV": 84, "0.75 eV": 64, "1 eV": 62, "1.25 eV": 41, "1.5 eV": 22, "2 eV": 30, "3 eV": 13, "5 eV": 7.9}, "plasmonic_quality_−ε1/ε2_at_633_nm": 0.09, "colour_CIELAB": {"L*": 83, "a*": 0, "b*": 2, "C*": 2}, "sunlight_absorbed_by_an_opaque_piece_percent": 36, "daylight_through_a_10_nm_film_percent": 17, "width_of_hyperbolic_range_eV": 0.0, "absorption_of_a_small_sphere_in_water_um2_per_um3": {"400 to 700 nm": 13, "700 to 1350 nm": 4.4}, "mean_interband_ε2_from_800_to_2500_nm": 52}, "ground_state": {"method": "r²SCAN", "program": "dft", "energy_above_hull_meV_per_atom": 90, "magnetic_order": "none"}, "notes_on_the_results": {"notes": ["The free electrons' plasma energy is 3.21 eV (3.0 across c and 3.6 along c). The plasmon is given for light polarised along c, where the crystal conducts best. That polarisation's ε₁ first rises through zero at 0.80 eV, but with an ε₂ of 44 that is too damped to count as a plasmon. The lowest zero that is sharp, or has little loss, is the plasmon at 14.86 eV.", "Up to 8 eV, the mean ε₂ of the transitions between bands has a local peak of 30 at 1.9 eV. For light polarised along c, the ε₂ of the transitions between bands is already over 1 at 0.3 eV, the lowest energy that is looked at, so no onset is given. A clear window, in which it stays under 1 just above the plasmon, is looked for only where the plasmon lies under 5 eV.", "At 633 nm, depending on the polarisation, it reflects 60% across c and 64% along c, a contrast of 4 points.", "Between 0.5 and 5 eV, a small sphere of it in water absorbs with its most prominent peak at 4.52 eV, where its cross-section for each volume is 64 μm² per μm³ and ε is −2.2 + 7.2i for the polarisation that absorbs most. The sphere's plasmon needs ε₁ near −3.5 and a small ε₂.", "From 0.54 eV to 0.80 eV, ε₁ is negative for one polarisation and positive for another, and that is the widest of several such stretches. But to count as hyperbolic it has to be larger in size than ε₂ in both, and no such range is 0.05 eV wide. Within that stretch it comes nearest at 0.72 eV, where ε is 23 + 73i across c and −18 + 45i along c."]}, "run_times": {"this_property": ["r²SCAN single point with independent-particle optics (9 atoms, 539 k-points, 123 bands, k·p interpolation between the k-points): 61 s on 4 vCPUs (AMD EPYC)."]}}